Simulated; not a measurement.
{"material": "amorphous SiO₂/largely crystalline HfO₂ with an oxide layer of 75% La and 25% Hg", "family": "dipole layers between amorphous silica and largely crystalline hafnia", "design": {"dopant": "La", "codopant": "Hg", "share": 25}, "added_cations_1e14_per_cm2": {"Hg": 1.81, "La": 5.44}, "method": "Learned potentials made this structure. NEP89 quenched the two films, and PET-MAD relaxed them, and then, with every mass set to 25 u, melted the middle of the stack at 5000 K, held it at 3200 K for 4.5 ps, cooled it to 1400 K in 9 ps and then to 100 K, and relaxed it. r²SCAN at 500 eV (PAW, Γ point, dipole correction) then relaxed it for up to 12 steps, towards 0.12 eV/Å. Atoms tagged 0 stayed where the potentials put them, and those tagged 2 moved as one body. The undoped stacks' and crystalline oxides' values were calculated beforehand in the DFT code, with the same PAW files. A threshold shift is the vacuum step of a blank, which is the same stack with a layer of HfO₂, less this stack's.", "check_against_measurements": "This method missed its check: for six elements, differences between mean shifts were 0.32 V off, where 0.25 was allowed and predicting no change gives 0.44. That supports a large change's direction, and not its size. The other quantities are unchecked. No measured shift was compared for Hg.", "limits": "There is no silicon channel, gate metal or fixed charge, and the layer was put at the interface by hand. The potentials have no explicit long-range electrostatics. PET-MAD's energies favour large dipoles more than r²SCAN's do, so it probably exaggerates differences between layers. The slab's free faces can set its gap. The melt's height is fixed by an assumed volume for each oxide, which the added thickness mostly repeats.", "note": "This is one small glass. Its step scatters from glass to glass by 0.6 to 1.2 V, depending on the layer, so only the mean of many is a prediction. A state's shares are as the DFT code divides it among the atoms, and another division would give other shares.", "zero_of_the_shifts": "The blank only adds HfO₂ to HfO₂, which should shift nothing, yet its vacuum step lies 0.26 ± 0.05 V from that of the stack with no layer, for an unknown cause. So the zero of these shifts is unsure by about that much, and those from the blank were mostly more negative than the measured ones.", "threshold_shift_of_all_cells_V": {"mean": -0.756, "standard_error": 0.068, "cells": 102, "mean_from_the_stack_with_no_layer": -0.483}, "r2SCAN": {"vacuum_step_hafnia_less_silica_eV": -0.279, "slab_gap_eV": 0.92, "highest_filled_state_shares": {"O": 0.95, "Si": 0.0, "Hf": 0.05, "La": 0.0, "Hg": 0.0}, "lowest_empty_state_shares": {"O": 0.48, "Si": 0.04, "Hf": 0.0, "La": 0.01, "Hg": 0.46}, "threshold_shift_V": -0.469, "largest_force_left_eV_per_angstrom": 1.201, "dopants": {"Hg": {"effective_coordination_number": 3.36, "oxygen_bond_angstrom": 2.207, "share_of_its_oxygens_on_Si": 0.71, "share_of_its_oxygens_on_Hf": 0.14}, "La": {"effective_coordination_number": 4.98, "oxygen_bond_angstrom": 2.415, "share_of_its_oxygens_on_Si": 0.42, "share_of_its_oxygens_on_Hf": 0.58}}, "Si_O_Si_bridges": 42, "oxygens_on_one_Si": 13, "O_O_bonds": 0}, "structure_from_the_learned_potentials": {"cell_angstrom": [10.5, 10.5, 29.0], "elements": "O Si Si O Si Si O O O O O O O O Si Si O Si O O Si O Si O O O O O O O O O Si Si Si Si O Si O O O O O O O O O Si Si Si O O Si O Si Si Si O O Si O Si O O O O O O O O Si O O O O Hf O Hf Hf O O Hf O O Hf O O O O O O O O O Hf O O O O Hf Hf O Hf Hf Hf O O Hf O Hf O O Hf Hf Hf O Hf O Hf Hf O Hf O O O O O O O O O O O O Hf O O Hf O O Hf Hf O O O La O O O La O Hg O O O Hg La La La O La O O", "tags": "0011110101001001111010101000011110000011100111111000010001011110000010012121122121112112222211121212122112222122222112121111111221211112222112121111111111111111111", "positions_angstrom": [[3.792, 8.636, 7.426], [7.759, 6.128, 5.693], [8.658, 1.118, 8.78], [4.9, 9.778, 11.701], [10.295, 8.88, 8.559], [1.123, 9.415, 11.352], [2.529, 9.743, 5.497], [4.115, 5.041, 9.61], [0.84, 8.974, 7.3], [9.626, 7.402, 8.7], [9.82, 1.981, 7.828], [0.315, 0.647, 5.808], [0.687, 9.218, 9.832], [5.934, 2.507, 5.402], [5.158, 8.145, 8.167], [5.045, 0.865, 11.946], [9.319, 0.862, 19.111], [3.181, 1.073, 8.835], [6.158, 0.911, 13.104], [5.305, 6.587, 7.785], [8.486, 4.699, 13.01], [7.894, 6.068, 7.304], [7.399, 4.256, 17.372], [7.062, 10.428, 5.357], [6.727, 3.202, 9.308], [6.581, 5.103, 5.245], [7.075, 1.338, 7.554], [5.059, 8.904, 5.119], [7.426, 7.683, 5.284], [4.899, 8.179, 9.763], [2.591, 8.596, 11.446], [7.22, 0.595, 9.647], [8.095, 3.568, 10.133], [0.003, 4.905, 5.832], [1.467, 10.311, 6.581], [2.9, 5.617, 5.626], [6.392, 8.9, 7.424], [5.436, 4.038, 5.71], [7.218, 3.005, 16.382], [3.747, 6.204, 12.859], [5.916, 0.612, 15.663], [0.161, 3.307, 5.678], [8.515, 2.015, 5.506], [9.831, 5.633, 12.845], [1.825, 3.254, 12.175], [9.0, 2.223, 10.024], [2.632, 2.119, 9.979], [6.564, 10.366, 14.306], [6.067, 1.667, 9.082], [7.073, 1.446, 5.936], [10.377, 5.223, 7.43], [4.625, 1.343, 8.134], [3.629, 8.592, 5.79], [8.778, 4.921, 9.509], [6.535, 8.962, 5.785], [9.963, 1.967, 6.208], [4.356, 5.309, 8.05], [8.965, 3.567, 14.055], [9.2, 5.596, 5.11], [2.226, 1.827, 11.563], [3.292, 10.198, 9.655], [3.902, 9.108, 10.642], [9.201, 10.08, 8.499], [1.372, 5.433, 5.158], [4.016, 4.548, 5.039], [2.956, 5.472, 7.251], [5.168, 4.098, 7.325], [2.117, 0.875, 7.655], [7.374, 5.828, 13.458], [3.246, 7.139, 5.218], [9.157, 5.873, 8.283], [7.806, 3.99, 11.672], [4.337, 7.212, 23.961], [2.987, 2.408, 17.952], [0.839, 10.026, 23.916], [5.78, 9.738, 19.495], [1.672, 8.102, 17.609], [0.839, 3.407, 22.426], [4.339, 8.658, 22.439], [3.145, 6.616, 19.047], [6.091, 4.822, 21.945], [2.603, 8.741, 19.365], [7.671, 8.988, 20.216], [3.204, 0.202, 16.011], [4.338, 3.406, 22.429], [6.63, 0.938, 18.631], [6.178, 3.918, 18.484], [6.091, 10.071, 21.955], [0.838, 4.772, 23.901], [7.836, 10.026, 23.916], [7.841, 4.773, 23.902], [2.589, 4.82, 21.946], [7.926, 2.94, 20.346], [4.582, 0.937, 20.126], [2.762, 1.848, 19.807], [7.836, 1.968, 23.957], [10.429, 2.391, 17.396], [7.836, 7.213, 23.96], [8.781, 4.382, 18.201], [6.088, 6.068, 23.531], [1.577, 1.243, 16.88], [4.336, 1.966, 23.96], [0.839, 8.66, 22.442], [4.773, 5.387, 19.138], [9.726, 2.86, 19.224], [2.589, 2.292, 22.144], [9.589, 7.545, 22.15], [7.838, 8.659, 22.44], [9.587, 10.072, 21.96], [7.622, 7.405, 17.742], [6.088, 7.545, 22.148], [2.588, 10.073, 21.957], [9.588, 6.067, 23.532], [9.587, 0.825, 23.54], [2.588, 6.068, 23.531], [0.805, 8.695, 20.334], [0.01, 8.45, 16.516], [0.838, 1.968, 23.956], [9.549, 9.598, 19.859], [6.088, 0.821, 23.538], [3.922, 7.58, 15.874], [2.736, 6.422, 16.992], [0.037, 10.388, 16.435], [4.334, 8.638, 20.417], [8.694, 7.721, 15.971], [2.02, 2.443, 15.375], [4.182, 9.444, 18.177], [9.587, 2.293, 22.146], [4.342, 10.024, 23.913], [6.228, 6.668, 19.05], [4.339, 4.772, 23.902], [5.81, 8.922, 14.428], [0.659, 7.918, 14.751], [1.892, 0.245, 18.95], [4.68, 9.447, 16.246], [9.589, 4.82, 21.944], [6.086, 2.293, 22.145], [7.837, 3.407, 22.427], [2.589, 7.546, 22.149], [4.32, 3.54, 20.236], [6.085, 2.397, 19.842], [2.588, 0.823, 23.539], [6.54, 9.008, 17.482], [0.838, 7.212, 23.96], [4.767, 3.994, 14.148], [8.284, 0.984, 16.64], [0.1, 8.749, 12.329], [9.406, 8.248, 18.342], [1.466, 5.47, 15.931], [5.487, 6.082, 14.665], [8.14, 10.262, 14.525], [7.61, 8.857, 10.826], [1.306, 0.513, 11.686], [3.625, 1.514, 12.436], [0.973, 2.953, 20.205], [2.17, 7.181, 13.629], [0.693, 3.997, 14.284], [4.115, 4.269, 11.699], [4.405, 2.621, 15.847], [7.076, 5.693, 16.67], [8.978, 7.809, 13.554], [5.271, 1.756, 10.626], [4.241, 5.081, 17.205]]}, "structure_after_r2SCAN": {"cell_angstrom": [10.5, 10.5, 29.0], "elements": "O Si Si O Si Si O O O O O O O O Si Si O Si O O Si O Si O O O O O O O O O Si Si Si Si O Si O O O O O O O O O Si Si Si O O Si O Si Si Si O O Si O Si O O O O O O O O Si O O O O Hf O Hf Hf O O Hf O O Hf O O O O O O O O O Hf O O O O Hf Hf O Hf Hf Hf O O Hf O Hf O O Hf Hf Hf O Hf O Hf Hf O Hf O O O O O O O O O O O O Hf O O Hf O O Hf Hf O O O La O O O La O Hg O O O Hg La La La O La O O", "tags": "0011110101001001111010101000011110000011100111111000010001011110000010012121122121112112222211121212122112222122222112121111111221211112222112121111111111111111111", "positions_angstrom": [[3.792, 8.636, 7.426], [7.759, 6.128, 5.693], [8.623, 1.045, 8.603], [4.647, 9.654, 11.778], [10.222, 8.896, 8.473], [0.923, 9.545, 11.279], [2.529, 9.743, 5.497], [4.14, 5.02, 9.601], [0.84, 8.974, 7.3], [9.636, 7.39, 8.761], [9.82, 1.981, 7.828], [0.315, 0.647, 5.808], [0.481, 9.526, 9.738], [5.934, 2.507, 5.402], [5.158, 8.145, 8.167], [4.92, 0.736, 11.937], [9.664, 0.358, 18.923], [3.161, 1.084, 8.846], [6.15, 0.728, 12.989], [5.305, 6.587, 7.785], [8.664, 4.484, 12.954], [7.894, 6.068, 7.304], [7.806, 3.795, 17.269], [7.062, 10.428, 5.357], [6.726, 3.105, 9.356], [6.581, 5.103, 5.245], [7.075, 1.338, 7.554], [5.059, 8.904, 5.119], [7.426, 7.683, 5.284], [4.802, 8.17, 9.76], [2.298, 8.586, 11.333], [7.199, 0.457, 9.621], [8.142, 3.465, 10.083], [0.003, 4.905, 5.832], [1.467, 10.311, 6.581], [2.9, 5.617, 5.626], [6.392, 8.9, 7.424], [5.436, 4.038, 5.71], [7.841, 2.491, 16.345], [4.036, 6.191, 12.785], [6.225, 0.26, 15.566], [0.161, 3.307, 5.678], [8.515, 2.015, 5.506], [9.998, 5.409, 12.829], [1.809, 3.255, 12.282], [8.974, 2.03, 9.98], [2.629, 2.119, 10.021], [6.68, 10.107, 14.129], [6.011, 1.613, 9.1], [7.073, 1.446, 5.936], [10.377, 5.223, 7.43], [4.625, 1.343, 8.134], [3.629, 8.592, 5.79], [8.782, 4.825, 9.455], [6.535, 8.962, 5.785], [9.963, 1.967, 6.208], [4.356, 5.309, 8.05], [9.083, 3.315, 13.983], [9.2, 5.596, 5.11], [2.197, 1.862, 11.616], [3.225, 10.2, 9.654], [3.72, 9.038, 10.612], [9.057, 10.01, 8.207], [1.372, 5.433, 5.158], [4.016, 4.548, 5.039], [2.956, 5.472, 7.251], [5.168, 4.098, 7.325], [2.117, 0.875, 7.655], [7.533, 5.595, 13.365], [3.246, 7.139, 5.218], [9.157, 5.873, 8.283], [7.975, 3.753, 11.643], [4.655, 6.674, 23.77], [3.251, 2.005, 17.768], [1.157, 9.488, 23.725], [6.1, 9.286, 19.388], [2.07, 7.896, 17.5], [1.157, 2.868, 22.235], [4.657, 8.12, 22.248], [3.457, 6.204, 18.92], [6.409, 4.283, 21.754], [2.916, 8.438, 19.295], [7.991, 8.443, 19.965], [3.503, -0.107, 15.825], [4.656, 2.867, 22.238], [6.965, 0.458, 18.486], [6.459, 3.441, 18.238], [6.409, 9.533, 21.764], [1.156, 4.233, 23.71], [8.154, 9.487, 23.725], [8.159, 4.234, 23.71], [2.907, 4.282, 21.754], [8.23, 2.436, 20.143], [4.877, 0.492, 19.978], [3.081, 1.472, 19.648], [8.154, 1.43, 23.766], [10.66, 1.944, 17.184], [8.154, 6.674, 23.769], [9.136, 4.036, 18.168], [6.406, 5.53, 23.34], [1.818, 0.762, 16.751], [4.654, 1.428, 23.768], [1.157, 8.121, 22.251], [5.038, 4.904, 18.939], [10.019, 2.394, 19.083], [2.907, 1.753, 21.953], [9.907, 7.007, 21.959], [8.156, 8.121, 22.249], [9.905, 9.533, 21.769], [7.927, 6.938, 17.665], [6.406, 7.006, 21.958], [2.906, 9.534, 21.766], [9.906, 5.528, 23.34], [9.905, 0.286, 23.35], [2.906, 5.529, 23.34], [1.119, 8.212, 20.154], [0.377, 7.792, 16.323], [1.156, 1.43, 23.765], [9.875, 9.096, 19.678], [6.406, 0.282, 23.347], [4.146, 7.247, 15.801], [2.963, 6.138, 16.98], [0.415, 9.801, 16.289], [4.685, 8.138, 20.226], [8.95, 7.384, 15.776], [2.204, 2.191, 15.325], [4.502, 9.135, 18.053], [9.905, 1.754, 21.955], [4.66, 9.486, 23.722], [6.486, 6.168, 18.861], [4.657, 4.233, 23.711], [6.023, 8.632, 14.245], [0.763, 7.84, 14.304], [2.174, -0.126, 18.801], [4.938, 9.102, 16.15], [9.907, 4.282, 21.753], [6.404, 1.754, 21.954], [8.155, 2.869, 22.236], [2.907, 7.008, 21.958], [4.616, 3.074, 20.021], [6.389, 1.929, 19.647], [2.906, 0.284, 23.348], [6.846, 8.515, 17.294], [1.156, 6.674, 23.769], [4.846, 3.79, 14.056], [8.658, 0.415, 16.548], [-0.373, 9.125, 12.075], [9.766, 7.72, 18.142], [1.174, 5.822, 16.128], [5.699, 5.748, 14.719], [8.294, 10.068, 13.907], [8.347, 10.729, 11.665], [1.249, 0.579, 11.736], [3.588, 1.487, 12.462], [1.271, 2.496, 20.021], [2.381, 7.012, 13.499], [0.676, 3.742, 14.66], [4.096, 4.236, 11.702], [4.58, 2.28, 15.764], [7.448, 5.222, 16.527], [9.067, 7.534, 13.487], [5.24, 1.588, 10.614], [4.402, 4.68, 16.973]]}, "run_times": ["melt and quench of 2 cells with the learned potential PET-MAD, 64 runs (163 atoms): 2,840 to 6,545 s each on 4 vCPUs (AMD EPYC, Intel Xeon).", "r²SCAN relaxation, 112 runs (163 atoms): 130 to 1,193 s each on 16 vCPUs (AMD EPYC, Intel Xeon).", "HSE06 single point, 4 runs (163 atoms): 837 to 1,008 s each on 16 vCPUs (Intel Xeon)."]}